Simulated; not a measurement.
{"formula": "Zr2CoSb", "space_group": "P2_1/m", "property": "altermagnetism and spin splitting", "method": {"name": "r²SCAN", "program": "dft", "known_error": "Its classing of a given order agreed with a second analysis for all 137 antiferromagnets in our tests, so it is as sure as the calculated order and structure."}, "notes": ["The values leave out spin–orbit coupling.", "The remaining notes are on the crystal's structure and ground state.", "r²SCAN puts the magnetic metals Cr, Fe and Co too low in energy beside many of their compounds, so one that has been made can seem unstable, most of all where that element is among its competing phases."], "caution": "The crystal's structure or ground state is in some doubt; see the notes after the results.", "values": {"is_altermagnet": false, "largest_spin_moment_within_a_sphere_μB": 1.22}, "structure": {"cell": {"a": 5.645, "b": 3.804, "c": 7.833, "beta": 108.3}, "sites": [["Zr", "2e", 0.1739, 0.25, 0.4053], ["Zr", "2e", 0.7553, 0.25, 0.9462], ["Co", "2e", 0.1117, 0.25, 0.7922], ["Sb", "2e", 0.6203, 0.25, 0.2885]], "relaxed_in": "r²SCAN", "starting_structure": "a calculated one from the Alexandria database"}, "ground_state": {"method": "r²SCAN", "program": "dft", "energy_above_hull_meV_per_atom": 81, "magnetic_order": "antiferromagnetic"}, "notes_on_the_results": {"notes": ["In the calculated order, spins are opposed in all of the Co–Co pairs at 3.80 Å and in half at 4.29 Å. The real crystal's pattern can be another.", "It isn't an altermagnet, since a translation takes one spin's atoms to the other's, which makes the two spins' bands the same at every k-point. None of the orders that were searched is one.", "The remaining notes are on the crystal's structure and ground state.", "Only some starts reach its moments, and DFT often gives such a metal moments that the real one lacks, so this one's may not be real."]}}